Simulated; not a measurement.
{"formula": "PtSnO4", "space_group": "P2/m", "property": "elastic stiffness", "method": {"name": "r²SCAN, from the stresses under strains of about 1% with the atoms relaxed, at 0 K", "program": "dft", "known_error": "In our tests of r²SCAN on semiconductors and insulators without moments, the bulk modulus was typically 6% from the measured one (167 crystals), and the shear modulus 4%, mostly too high (57). The strained cells have tetrahedra with Blöchl's correction."}, "notes": ["The constants are the independent ones, in Voigt's notation, with x along a and y in the plane of a and b.", "The first three moduli are a polycrystal's, as Hill's means of Reuss's and Voigt's bounds, and they give the sound speeds and the Debye temperature. The hydrostatic bulk modulus is a single crystal's, in the limit of zero pressure. The minimum conductivity is Cahill's estimate of what vibrations alone would carry in the same solid fully disordered, at high temperature, and isn't the crystal's.", "An elastically stable crystal can still have unstable vibrations.", "The values leave out spin–orbit coupling."], "caution": "Some of these results are doubtful; see the notes after them.", "values": {"bulk_modulus_GPa": 212, "shear_modulus_GPa": 87.5, "young_modulus_GPa": 231, "poisson_ratio": 0.32, "elastically_stable": true, "elastic_constants_GPa": {"C11": 228, "C12": 123, "C13": 216, "C22": 497, "C23": 158, "C33": 284, "C44": 104, "C55": 213, "C66": 94.9, "C15": 33.0, "C25": -4.0, "C35": 30.9, "C46": -17.7}, "density_g_per_cm3": 9.1, "hydrostatic_bulk_modulus_GPa": 202, "bulk_modulus_bounds_GPa": [202, 223], "shear_modulus_bounds_GPa": [58.7, 116], "universal_anisotropy_index": 5.0, "bulk_over_shear_modulus": 2.43, "young_moduli_along_x_y_z_GPa": [63.4, 407, 75.8], "linear_compressibilities_along_x_y_z_per_TPa": [3.78, 1.02, 0.14], "longitudinal_sound_speed_km_per_s": 6.01, "transverse_sound_speed_km_per_s": 3.1, "mean_sound_speed_km_per_s": 3.47, "debye_temperature_K": 458, "minimum_lattice_thermal_conductivity_W_per_m_K": 1.3}, "structure": {"cell": {"a": 4.622, "b": 3.197, "c": 4.666, "beta": 90.5}, "sites": [["Pt", "1a", 0, 0, 0], ["Sn", "1h", 0.5, 0.5, 0.5], ["O", "2m", 0.2951, 0, 0.3141], ["O", "2n", 0.1977, 0.5, 0.8252]], "relaxed_in": "r²SCAN", "starting_structure": "a calculated one from the Open Quantum Materials Database"}, "ground_state": {"method": "r²SCAN", "program": "dft", "energy_above_hull_meV_per_atom": 27, "magnetic_order": "none"}, "notes_on_the_results": {"notes": ["The crystal is so anisotropic that its polycrystal's shear modulus, and what follows from that, is only a rough guide.", "The remaining notes are on the crystal's structure and ground state.", "In r²SCAN, a gap as narrow as this crystal's is often half the real one, or less."]}, "run_times": {"this_property": ["r²SCAN relaxation in a fixed cell for the elastic constants, 9 runs (6 atoms, 4,725 k-points): from 21 s (1 step) to 76 s (5 steps) on 16 vCPUs, summing to 7.2 min.", "r²SCAN single point for the elastic constants (6 atoms, 4,725 k-points): 27 s on 16 vCPUs (Intel Xeon).", "Together these used 2.0 vCPU-hours."]}}